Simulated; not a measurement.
{"film": "hydrogenated amorphous silicon nitride (SiN:H) with 20% H", "guest": "Ge", "charge": "0", "method": "Plane-wave PAW DFT in our DFT code, at Γ, in fixed periodic cells with one added atom of the guest. Many starts were proposed by a learned potential, and r²SCAN found every structure here, with a cutoff of 330 eV, coarse grids and a held total spin. Energies are single points at those structures, with a free spin and the program's search for lower electronic states, in r²SCAN, r²SCAN+rVV10 and PBEsol at 570 eV, and in HSE06 and DD-PBE0 at 510 eV. (The cutoffs are smooth, and the program's warnings quote their upper ends, 10% higher.) Another method may prefer another site, spin or path than r²SCAN's. DD-PBE0 is PBE0 with 1/ε∞ of exact exchange, here 0.28. A full shell with a wide gap was tested for a magnetic state only in r²SCAN. There is no spin–orbit coupling, and no thermal or zero-point term. A cell's highest filled and lowest empty Kohn–Sham levels are given where they lie at the guest, shifted for its images, which can put them outside the gap.", "cells": "The film is modelled by 5 periodic cells, with no surface, which were chosen from 12 for a low energy and a wide gap. Each was built from chosen groups, with no dangling bond, by Wooten, Winer and Weaire's bond switching on our own rough springs, at a chosen 2.5 g/cm³, so its chemistry is assumed, and a deposited film has more defects. The learned potential PET-MAD-S 1.6 then relaxed each, with or without a brief anneal, and kept whichever of 40 or more local disturbances lowered it, and r²SCAN+rVV10 relaxed it to zero stress. This record uses 4 of them. Once relaxed, the fourth has one twofold N.", "check_against_measurements": "This film and charge haven't been checked. In the method's main check, which it missed, singly charged ions' barriers in SiO₂ and As₂Se₃ were about a quarter too low. Six looser comparisons were from 56% too low to 31% too high, and four disputed or doubtful measurements were missed by factors of 2 to 9.", "known_errors": "Cells' barriers scatter by a median 21% of their mean. A missed chain leaves a barrier too high, and a missed site too low. Searched twice as hard from another seed, 11 barriers under 2.8 eV moved by a mean of 7% (37% at worst). Higher ones are usually too high: 11 moved by a mean of 12% (39% at worst), mostly downwards. The RPA, at r²SCAN's structures, differed from 113 full shells' barriers by a mean of 4%, and VASP's r²SCAN from 14 barriers by 1%. In cells four times as large, 9 barriers at charge +1 moved by a mean of 1.4%, and 3 other saddles weren't found again. Real films have rarer and deeper traps, and other defects, than a few small cells do.", "film_alone": {"atoms_in_a_cell": {"Si": 44, "N": 62, "H": 26}, "density_g_per_cm3": 2.55, "r²SCAN_permittivity_at_Γ_as_a_median_of_three_cells": {"static": 6.71, "optical": 3.53}, "gap_at_Γ_eV": {"r²SCAN": 4.3, "r²SCAN+rVV10": 4.19, "PBEsol": 3.71, "HSE06": 5.17, "DD-PBE0": 6.19}, "flaws_summed_over_these_cells": {"N with 4 bonds": 1, "N with 2 bonds": 1}}, "definitions": "A cell's barrier is the highest top on the lowest chain of hops found that takes the guest from its lowest site to a site at least 10 Å away, and counts from the lowest site. The search, in r²SCAN, pulled the guest from the low sites in many directions, ran elastic bands between some of them, converged the saddles that mattered, and relaxed to both sides of each. The other methods were run only at the first site and r²SCAN's one or two highest tops, so they can miss their own highest. It's that atom's own barrier, with no field and no other defect. The charge is the whole cell's, and the barrier has no correction for its images. The film's strain energy is that of its atoms as they stand, with the guest taken away, over the untouched film. Its lasting change compares the last site with the first, each emptied and relaxed. Two of the film's atoms count as bonded up to 0.33 Å over their covalent radii's sum, unless both are Si, Ge, B or P and they share two or more N, O or C neighbours. A bond is listed as broken or made only if their distance also changes by over 0.5 Å, and a metal's contacts with metals, Si or Ge aren't listed.", "this_charge's_mean_energy_over_the_stablest_at_mid-gap_eV": {"r²SCAN": 0.0, "HSE06": 0.0}, "mean_barrier_eV": {"r²SCAN": 2.93, "r²SCAN+rVV10": 2.93, "PBEsol": 2.58, "HSE06": 2.94, "DD-PBE0": 2.98}, "methods_spread_percent_of_r²SCAN's": 14, "methods_agree_on_the_cells'_order": true, "rates": {"about": "log₁₀ of the rate a second of such a move, from each method's mean barrier, with an assumed prefactor of 10¹³ a second, no field, and the film and the charge unchanged. An error of 0.2 eV is 1.5 powers of ten at 400 °C.", "100 °C": {"r²SCAN": -26.6, "r²SCAN+rVV10": -26.6, "PBEsol": -21.8, "HSE06": -26.7, "DD-PBE0": -27.2, "r²SCAN's_slowest_and_fastest_cells": [-31.2, -23.2]}, "400 °C": {"r²SCAN": -8.9, "r²SCAN+rVV10": -8.9, "PBEsol": -6.3, "HSE06": -9.0, "DD-PBE0": -9.3, "r²SCAN's_slowest_and_fastest_cells": [-11.5, -7.0]}}, "by_cell": {"cell 1": {"search": "8 paths that a learned potential proposed, 559 pulls (92 of them drawing together atoms of the film that had lost a bond) and 17 bands met 174 sites and 55 converged saddles, in 19,343 force calls, of which the last 4,013 gained little or nothing.", "barrier_eV": {"r²SCAN": 2.68, "r²SCAN+rVV10": 2.65, "PBEsol": 2.27, "HSE06": 2.61, "DD-PBE0": 2.64}, "r²SCAN": {"lowest_site": {"film's_bonds_changed": {"broken": {"Si–H": 2}}, "neighbours_Å": "H 1.53, H 1.54, Si 2.32, Si 2.40", "guest's_Bader_charge_e": 0.31, "cell's_moment_μB": 0, "film's_strain_energy_eV": 7.28, "atoms_within_3.6_Å_of_the_guest_xyz": "H -0.91 0.29 1.20; H -0.92 -0.25 -1.20; Si 1.34 -1.87 0.31; Si 1.61 1.77 0.16; H -2.11 1.04 -0.96; H 1.06 0.12 -2.36; H 0.95 -1.09 2.54; N 1.90 1.33 1.80; N 1.69 -2.32 -1.34; N 2.81 -1.28 1.04; Si 1.92 -1.06 -2.51; N 0.81 3.28 -0.03; N -3.02 1.47 -0.84; H -2.93 0.04 2.05; N 0.81 -3.27 1.25"}, "highest_top": {"distance_from_the_lowest_site_Å": 5.4, "film's_bonds_changed_since_then": {"made": {"Si–H": 2}}, "neighbours_Å": "H 1.94, N 2.15", "guest's_Bader_charge_e": 0.21, "cell's_moment_μB": 0, "highest_filled_level": {"over_the_film's_valence_edge_eV": 2.08, "share_on_the_guest": 0.42}, "film's_strain_energy_eV": 1.1, "atoms_within_3.6_Å_of_the_guest_xyz": "H -0.91 1.61 -0.57; N 1.66 0.61 -1.23; Si -2.19 0.71 -0.92; H -0.72 -0.54 2.35; N -2.48 0.03 0.69; H 1.63 1.61 -1.34; H -0.75 1.62 2.13; N 2.43 -1.41 0.55; H 1.50 1.68 1.85; Si 2.99 0.00 -0.25; Si 0.42 0.02 3.09; Si -2.16 1.28 1.98; Si 1.69 -0.23 -2.77; H -1.74 -2.76 -0.57; N -2.41 -0.22 -2.32; N 1.48 1.35 2.80; N 1.56 -2.00 -2.36; Si 2.11 -2.65 -0.72; H 0.94 -3.23 1.13"}, "hops": [{"top_eV": 1.85, "neighbours_at_the_top_Å": "H 1.60, H 1.97, H 2.09, Si 2.30", "next_site_eV": 0.29, "neighbours_there_Å": "H 1.58, H 1.96, N 2.35, Si 2.41", "guest_moves_Å": 2.5, "film's_largest_move_Å": 2.8, "lesser_sites_passed": 2}, {"top_eV": 1.83, "neighbours_at_the_top_Å": "H 1.50, H 1.97, N 2.17, Si 2.25", "next_site_eV": 0.25, "neighbours_there_Å": "H 1.57, H 1.92, N 2.31, Si 2.39", "guest_moves_Å": 0.5, "film's_largest_move_Å": 2.6}, {"top_eV": 2.25, "neighbours_at_the_top_Å": "H 1.60, H 1.79, Si 2.45", "next_site_eV": 0.68, "neighbours_there_Å": "H 1.60, N 2.28, Si 2.47", "guest_moves_Å": 2.7, "film's_largest_move_Å": 2.2, "lesser_sites_passed": 1}, {"top_eV": 2.27, "neighbours_at_the_top_Å": "H 1.85, N 2.18", "next_site_eV": 0.68, "neighbours_there_Å": "H 1.54, N 2.26, Si 2.45", "guest_moves_Å": 2.2, "film's_largest_move_Å": 2.2, "lesser_sites_passed": 2}, {"top_eV": 2.68, "neighbours_at_the_top_Å": "H 1.94, N 2.15", "next_site_eV": 0.5, "neighbours_there_Å": "H 1.57, N 2.12, Si 2.47", "guest_moves_Å": 4.0, "film's_largest_move_Å": 1.9, "lesser_sites_passed": 3}, {"top_eV": 2.33, "neighbours_at_the_top_Å": "H 1.59, N 2.08, N 2.40", "next_site_eV": 2.14, "neighbours_there_Å": "H 1.63, N 2.07, N 2.16", "guest_moves_Å": 4.8, "film's_largest_move_Å": 4.8, "lesser_sites_passed": 5}], "film's_bonds_changed_at_the_end": {"broken": {"N–H": 1}, "made": {"Si–H": 3}}, "lasting_change_in_the_film_eV": 1.55}}, "cell 2": {"search": "6 paths that a learned potential proposed, 151 pulls (26 of them drawing together atoms of the film that had lost a bond) and 13 bands met 116 sites and 24 converged saddles, in 7,844 force calls, of which the last 4,080 gained little or nothing.", "barrier_eV": {"r²SCAN": 2.73, "r²SCAN+rVV10": 2.74, "PBEsol": 2.42, "HSE06": 2.78, "DD-PBE0": 2.85}, "r²SCAN": {"lowest_site": {"film's_bonds_changed": {"broken": {"N–H": 1}}, "neighbours_Å": "H 1.57, N 2.02, N 2.20", "guest's_Bader_charge_e": 0.94, "cell's_moment_μB": 0, "highest_filled_level": {"over_the_film's_valence_edge_eV": 0.6, "share_on_the_guest": 0.33}, "film's_strain_energy_eV": 4.74, "atoms_within_3.6_Å_of_the_guest_xyz": "H -0.12 -1.39 0.73; N -0.31 1.09 1.67; N 2.03 0.39 0.76; H -1.21 1.62 -1.83; Si 1.27 1.69 1.81; H -2.44 -0.23 1.43; H 1.23 1.62 -1.99; Si -1.49 0.22 2.48; N -1.59 -1.71 -1.83; H -2.28 -1.61 -1.08; Si 2.87 0.68 -0.74; N 2.07 1.97 -1.54; Si 2.76 -0.90 1.70; N 2.77 -0.83 -1.74; N -1.55 1.34 -2.75; N 2.59 -2.33 0.69; Si -1.88 -0.39 -3.00"}, "highest_top": {"distance_from_the_lowest_site_Å": 4.3, "film's_bonds_changed_since_then": {"broken": {"N–H": 1}, "made": {"N–H": 1}}, "neighbours_Å": "H 1.65, H 1.92, H 2.06", "guest's_Bader_charge_e": 0.59, "cell's_moment_μB": 0, "lowest_empty_level": {"over_the_film's_valence_edge_eV": 2.79, "share_on_the_guest": 0.41}, "film's_strain_energy_eV": 3.48, "atoms_within_3.6_Å_of_the_guest_xyz": "H -1.32 -0.97 -0.19; H 0.76 -0.54 -1.68; H -0.53 -0.39 1.96; H 0.14 2.21 0.50; N -0.65 2.55 -0.06; Si 2.29 -0.38 -1.30; H -1.92 -0.27 -2.04; H 2.37 -1.44 0.80; N -2.00 -2.06 0.72; N -2.50 1.16 1.39; N 2.64 -1.68 -0.15; N 2.60 1.36 -1.15; Si -1.61 0.32 2.71; H 2.77 1.72 -0.22; H 1.54 -0.24 3.00; Si -1.99 2.76 1.03"}, "hops": [{"top_eV": 2.1, "neighbours_at_the_top_Å": "H 1.55, N 1.79, Si 2.35", "next_site_eV": 0.64, "neighbours_there_Å": "N 1.83, Si 2.43", "guest_moves_Å": 1.3, "film's_largest_move_Å": 2.8, "lesser_sites_passed": 1}, {"top_eV": 2.73, "neighbours_at_the_top_Å": "H 1.65, H 1.92, H 2.06", "next_site_eV": 0.71, "neighbours_there_Å": "H 1.55, N 1.94, Si 2.79", "guest_moves_Å": 5.1, "film's_largest_move_Å": 1.7, "lesser_sites_passed": 6}, {"top_eV": 2.61, "neighbours_at_the_top_Å": "H 1.49, H 1.50, N 1.91, N 2.17", "next_site_eV": 1.59, "neighbours_there_Å": "H 1.49, H 1.49, N 1.92, N 1.98", "guest_moves_Å": 1.1, "film's_largest_move_Å": 1.8}, {"top_eV": 2.31, "neighbours_at_the_top_Å": "H 1.50, H 1.51, N 1.87, N 2.10", "next_site_eV": 0.81, "neighbours_there_Å": "H 1.55, N 1.92", "guest_moves_Å": 1.1, "film's_largest_move_Å": 2.2, "lesser_sites_passed": 1}, {"top_eV": 2.01, "neighbours_at_the_top_Å": "H 1.78, Si 2.50", "next_site_eV": 0.71, "neighbours_there_Å": "H 1.55, Si 2.44", "guest_moves_Å": 2.9, "film's_largest_move_Å": 2.0, "lesser_sites_passed": 4}, {"top_eV": 1.54, "neighbours_at_the_top_Å": "H 1.55, Si 2.26", "next_site_eV": 1.46, "neighbours_there_Å": "H 1.56, Si 2.25, N 2.46", "guest_moves_Å": 0.7, "film's_largest_move_Å": 2.5, "lesser_sites_passed": 1}], "film's_bonds_changed_at_the_end": {"broken": {"Si–H": 1}, "made": {"N–H": 1}}, "lasting_change_in_the_film_eV": 0.14}}, "cell 3": {"search": "5 paths that a learned potential proposed, 541 pulls (93 of them drawing together atoms of the film that had lost a bond) and 36 bands met 274 sites and 62 converged saddles, in 26,070 force calls, of which the last 7,549 gained little or nothing.", "barrier_eV": {"r²SCAN": 3.27, "r²SCAN+rVV10": 3.27, "PBEsol": 2.84, "HSE06": 3.3, "DD-PBE0": 3.38}, "r²SCAN": {"lowest_site": {"film's_bonds_changed": {"broken": {"Si–N": 1, "N–H": 1}, "made": {"Si–H": 1}}, "neighbours_Å": "N 1.94, N 1.96", "guest's_Bader_charge_e": 1.15, "cell's_moment_μB": 0, "lowest_empty_level": {"over_the_film's_valence_edge_eV": 3.51, "share_on_the_guest": 0.46}, "film's_strain_energy_eV": 4.27, "atoms_within_3.6_Å_of_the_guest_xyz": "N 1.47 -0.52 1.15; N 1.08 -0.98 -1.30; H 2.09 1.48 0.08; Si 2.31 -1.19 -0.16; H -0.14 0.76 -2.50; N -0.84 -1.11 2.36; H -2.14 0.38 -1.79; Si 1.03 -0.06 -2.70; Si 0.91 -1.24 2.54; N 0.21 2.75 1.32; N -1.90 2.58 -0.34; Si -1.65 -2.35 1.49; N -2.77 -1.69 0.24; Si 1.90 2.39 1.21; N -2.78 0.79 1.69; Si -0.48 3.43 -0.04; Si -2.31 1.84 -1.84; Si -1.74 0.27 3.02; H -1.78 -1.56 -2.65"}, "highest_top": {"distance_from_the_lowest_site_Å": 2.4, "film's_bonds_changed_since_then": {"broken": {"Si–H": 2}, "made": {"Si–N": 1, "Si–H": 1}}, "neighbours_Å": "H 1.67, H 1.70, H 1.89, N 2.41", "guest's_Bader_charge_e": 1.02, "cell's_moment_μB": 0, "lowest_empty_level": {"over_the_film's_valence_edge_eV": 3.54, "share_on_the_guest": 0.28}, "film's_strain_energy_eV": 6.18, "atoms_within_3.6_Å_of_the_guest_xyz": "H -0.82 0.92 -1.13; H -0.52 1.32 0.94; H 1.28 1.29 -0.53; H 0.03 -2.29 -0.68; N -0.28 -1.84 -1.54; Si 2.55 0.47 -0.80; Si -0.86 2.58 0.07; N -1.37 -1.07 2.11; N 2.65 -0.62 0.40; N 2.11 -0.34 -2.30; H 0.48 2.54 -1.78; Si 1.15 -1.83 -2.51; Si -2.19 -2.31 1.12; N 0.19 3.24 -1.11"}, "hops": [{"top_eV": 3.27, "neighbours_at_the_top_Å": "H 1.67, H 1.70, H 1.89, N 2.41", "next_site_eV": 1.3, "neighbours_there_Å": "H 1.60, N 2.08, N 2.08", "guest_moves_Å": 5.4, "film's_largest_move_Å": 4.6, "lesser_sites_passed": 3}, {"top_eV": 2.48, "neighbours_at_the_top_Å": "H 1.61, H 1.70, N 2.14", "next_site_eV": 1.43, "neighbours_there_Å": "H 1.54, N 2.04, N 2.09", "guest_moves_Å": 0.3, "film's_largest_move_Å": 3.5}, {"top_eV": 2.79, "neighbours_at_the_top_Å": "H 1.55, N 2.11", "next_site_eV": 1.87, "neighbours_there_Å": "H 1.56, N 2.02, N 2.23", "guest_moves_Å": 2.7, "film's_largest_move_Å": 4.0}, {"top_eV": 2.2, "top_is": "the highest point of a pull or a band, as no saddle converged", "neighbours_at_the_top_Å": "H 1.56, N 2.09, N 2.19", "next_site_eV": 2.03, "neighbours_there_Å": "H 1.58, N 2.15, N 2.29", "guest_moves_Å": 1.4, "film's_largest_move_Å": 1.9}, {"top_eV": 2.67, "neighbours_at_the_top_Å": "H 1.57, N 2.08", "next_site_eV": 2.49, "neighbours_there_Å": "H 1.57, H 2.07, N 2.30", "guest_moves_Å": 2.2, "film's_largest_move_Å": 1.5, "lesser_sites_passed": 1}, {"top_eV": 2.97, "neighbours_at_the_top_Å": "H 1.57, H 1.73", "next_site_eV": 1.88, "neighbours_there_Å": "H 1.59, N 2.14, N 2.18", "guest_moves_Å": 2.4, "film's_largest_move_Å": 3.8, "lesser_sites_passed": 1}], "film's_bonds_changed_at_the_end": {"broken": {"Si–H": 1}, "made": {"Si–N": 1}}, "lasting_change_in_the_film_eV": -2.08}}, "cell 4": {"search": "13 paths that a learned potential proposed, 339 pulls (105 of them drawing together atoms of the film that had lost a bond) and 16 bands met 214 sites and 70 converged saddles, in 16,264 force calls, of which the last 7,188 gained little or nothing.", "barrier_eV": {"r²SCAN": 3.05, "r²SCAN+rVV10": 3.06, "PBEsol": 2.78, "HSE06": 3.06, "DD-PBE0": 3.08}, "r²SCAN": {"lowest_site": {"film's_bonds_changed": {"broken": {"N–H": 1}}, "neighbours_Å": "H 1.60, N 2.03, N 2.04", "guest's_Bader_charge_e": 0.98, "cell's_moment_μB": 0, "highest_filled_level": {"over_the_film's_valence_edge_eV": 0.67, "share_on_the_guest": 0.37}, "film's_strain_energy_eV": 4.71, "atoms_within_3.6_Å_of_the_guest_xyz": "H -0.96 -0.78 -1.01; N 0.29 -1.59 1.23; N 1.63 -0.52 -1.12; H 0.40 2.13 -0.97; Si 1.23 -2.72 0.27; Si 0.26 -0.98 2.83; Si 3.01 -0.59 -0.08; H -1.67 -2.26 -1.37; N 3.00 0.65 1.07; Si 1.51 -1.65 -2.38; H -1.45 1.27 -2.70; H -3.26 0.56 -0.16; N -2.94 1.47 -0.46; N 0.43 3.09 -1.33; N -1.34 -0.28 3.18; N 1.44 0.30 3.22"}, "highest_top": {"distance_from_the_lowest_site_Å": 9.8, "film's_bonds_changed_since_then": {"broken": {"N–H": 2}, "made": {"Si–N": 1, "N–H": 1}}, "neighbours_Å": "H 1.53, H 1.54, N 1.85, N 2.05", "guest's_Bader_charge_e": 1.38, "cell's_moment_μB": 0, "film's_strain_energy_eV": 8.53, "atoms_within_3.6_Å_of_the_guest_xyz": "H 0.65 1.19 -0.70; H 0.91 -0.11 1.25; N -0.79 -0.79 -1.47; N -1.71 0.87 0.72; H -2.47 0.38 0.21; H 1.89 -1.33 -1.19; N 1.55 1.11 1.97; Si -2.03 0.31 -1.94; N 2.73 -1.15 -0.65; N -1.81 2.00 -1.56; H 0.86 0.52 -2.96; H -0.78 -2.81 1.17; Si -1.72 2.72 0.13; N -0.18 3.12 0.80; Si -0.86 -2.44 -1.93; Si -2.14 0.54 2.38; Si 0.44 2.36 2.22; H 1.90 2.54 -1.53"}, "hops": [{"top_eV": 2.73, "neighbours_at_the_top_Å": "H 1.57, N 2.11", "next_site_eV": 0.58, "neighbours_there_Å": "H 1.60, N 1.96, N 2.22", "guest_moves_Å": 4.1, "film's_largest_move_Å": 2.6, "lesser_sites_passed": 8}, {"top_eV": 2.76, "neighbours_at_the_top_Å": "H 1.81, N 2.10", "next_site_eV": 0.75, "neighbours_there_Å": "H 1.59, N 1.99, N 2.32", "guest_moves_Å": 4.2, "film's_largest_move_Å": 2.1, "lesser_sites_passed": 4}, {"top_eV": 2.85, "neighbours_at_the_top_Å": "H 1.50, H 1.54, N 1.88, N 2.34", "next_site_eV": 1.02, "neighbours_there_Å": "H 1.51, H 1.54, N 1.86, N 1.91", "guest_moves_Å": 2.0, "film's_largest_move_Å": 2.5, "lesser_sites_passed": 2}, {"top_eV": 2.55, "neighbours_at_the_top_Å": "H 1.52, H 1.59, N 1.84, N 2.26", "next_site_eV": 1.37, "neighbours_there_Å": "H 1.58, N 1.91, N 2.42", "guest_moves_Å": 2.0, "film's_largest_move_Å": 3.3, "lesser_sites_passed": 1}, {"top_eV": 3.01, "neighbours_at_the_top_Å": "H 1.56, N 1.86", "next_site_eV": 1.62, "neighbours_there_Å": "H 1.50, H 1.51, N 2.02, N 2.02, N 2.09", "guest_moves_Å": 2.4, "film's_largest_move_Å": 1.6, "lesser_sites_passed": 1}, {"top_eV": 3.05, "neighbours_at_the_top_Å": "H 1.53, H 1.54, N 1.85, N 2.05", "next_site_eV": 1.2, "neighbours_there_Å": "H 1.58, N 1.94, N 2.19", "guest_moves_Å": 0.5, "film's_largest_move_Å": 2.8}], "film's_bonds_changed_at_the_end": {"broken": {"N–H": 2}, "made": {"Si–N": 1, "N–H": 2}}, "lasting_change_in_the_film_eV": -0.23}}}, "doubts": ["Some of these results are doubtful; see the notes after them."], "notes_on_the_results": {"doubts": ["In cell 1 the guest leaves the film damaged, so a lower way probably exists, which may be a collective one.", "At the lowest site in cell 4, the guest binds to or undoes a flaw of the cell's own (N with 2 bonds), which may hold some of the charge, and may be rarer in a real film."]}, "run_times": ["further relaxations at one charge, in r²SCAN at the searches' cutoff, in our DFT code, 4 runs (133 atoms): 1,247 to 1,624 s each on 8 vCPUs (AMD EPYC).", "a stretch of the search for hops, in r²SCAN at the searches' cutoff, in our DFT code, 10 runs (133 atoms): 472 to 7,702 s each on 8 vCPUs (AMD EPYC, Intel Xeon).", "searches for saddles and their ends with a learned potential, and not DFT, 8 runs (133 atoms): 140 to 622 s each on one shared H100.", "saddles from proposed paths, in r²SCAN at the searches' cutoff, in our DFT code, 4 runs (133 atoms): 1,955 to 5,881 s each on 8 vCPUs (AMD EPYC, Intel Xeon).", "a stretch of the search for hops, in r²SCAN at the searches' cutoff, in our DFT code, 10 runs (133 atoms): 3,457 to 7,865 s each on 16 vCPUs (AMD EPYC, Intel Xeon).", "bands that could complete a lower chain, in r²SCAN at the searches' cutoff, in our DFT code, 3 runs (133 atoms): 38 to 83 s each on one H100.", "single points in r²SCAN, with the search for lower states, in our DFT code, 16 runs (132 to 133 atoms): 30 to 1,303 s each on 8 vCPUs (AMD EPYC, AMD EPYC 9755, Intel Xeon).", "single points in r²SCAN, then r²SCAN+rVV10, then PBEsol, with the search for lower states, in our DFT code, 10 runs (133 atoms): 81 to 417 s each on 8 vCPUs (AMD EPYC, AMD EPYC 9755, Intel Xeon).", "single points in HSE06, then DD-PBE0, with the search for lower states, in our DFT code, 5 runs (133 atoms): 29 to 46 s each on one H100.", "relaxations of the film with the guest taken out, in r²SCAN at the searches' cutoff, in our DFT code, 4 runs (132 atoms): 178 to 1,356 s each on 4 vCPUs (Intel Xeon).", "single points in HSE06, then DD-PBE0, with the search for lower states, in our DFT code (133 atoms): 24 s on one H200.", "single points in HSE06, then DD-PBE0, with the search for lower states, in our DFT code, 4 runs (133 atoms): 670 to 2,680 s each on 16 vCPUs (Intel Xeon)."]}